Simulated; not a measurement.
{"series": "XPS lines: one dangling bond's passivants (at H105, a dangling bond on Ge, backed by two Ge and one O) in a stack of HfO₂ on Ge(001), by the passivant", "what_changes": "the passivant. The atom with the hole differs too, as each member says", "about": "These values are gathered from the members' own records, and the series may have further members that aren't given here. A pair of members is compared in the methods that have both. The methods disagree on it if two put it in opposite orders, each by more than any stated margin, and it's otherwise too close to tell if one is within that margin. Signs are counted likewise. A percentage is null where the mean size is within the margin. Agreement between methods doesn't show that they're right.", "quantities": [{"quantity": "the change that the defect makes in an atom's Ge 2p binding energy, in eV, with the defect in charge 0", "methods_and_checks": ["XPS binding energies by ΔSCF in VASP 6.6.1, with plane waves to 420 eV and PAW potentials, in the screened hybrid HSE06, the meta-GGA r²SCAN and the GGA PBEsol, each self-consistent. A binding energy is the total energy with one core electron taken from one atom, less the ground state's, with the atoms held. The valence electrons relax about the hole. The hole is spherical and has no spin, and the other core electrons are frozen, so there are no multiplets, spin–orbit splittings, satellites or widths. The structures were relaxed beforehand in our DFT code's HSE06. The runs have the one k-point (¼, ¼, ¼). The electron leaves the cell, and the hole's periodic images are removed by this study's own solution of Komsa and Pasquarello's model, with the layers' calculated optical permittivities. That leaves a lone hole at its nearest interface, with the thick layer on each side going on for ever, and with any layer of under 8.5 Å between them as it is. No layer has free carriers. The defect has the lowest form that a search found near its site, from starts that were built by rule or proposed by learned potentials. It's named as it was built, and its bonds show what it became. Only a few of the added and near atoms have a hole. Most near ones were picked for a bond to an added atom or for the largest change of their potential in our DFT code, so they aren't typical. Each charge has the spin that a search for lower electronic states found in our DFT code, and keeps it with the hole. Of the charges that stayed at the defect, those given are up to three that HSE06 has lowest as the Fermi level crosses the gap of Ge, with the one at its top, and the neutral one of a bare O vacancy. None under −4 was tried, and those over +4 only for some impurities and added protons. The defect's own images are removed by that model too, with static permittivities, and its cell is lined up with the clean stack at the far atoms. Each binding energy is calculated as a difference from the same line in a gas. A shift uses no measured value. The valence edge of Ge is its bulk's, at the layer's middle in the clean stack, in each functional's own bands, and a crystal's includes spin–orbit coupling. Its distance from this cell's last filled level is our DFT code's, with r²SCAN's for PBEsol. A measurement from the Fermi level is higher by that level's height over the edge. Against measurements, this study's HSE06 values (r²SCAN's at metals) were off on average by 0.32 eV (28.4%) in 55 shifts of atoms at interfaces or defects (with the right sign in 50 of the 51 of 0.3 eV or more), 0.33 eV (12.1%) in 16 shifts between layers (with the right sign in 16 of the 16 of 0.3 eV or more) and 0.42 eV (42% of a typical shift of 1 eV) in 38 lines counted from another element's or from a metal's Fermi level. Our marks are 25% with nine right signs in ten for each of the first two groups, and 0.5 eV for the third. By those, the first misses. Without GeO₂'s values, whose miss led us to change Ge's PAW file, the first group was 0.29 eV (26.6%) off, and the first misses. 49 more measured values have no calculated one. A measured peak's assignment to a bonding is itself often inferred, and some were measured on another shell, as Ga's and Ge's 3d. Of the shifts in the first two groups, Ge's 5 were 0.70 eV (39%) off, too small. As a test of the frozen core, HSE06's shifts between gas molecules were set against all-electron ΔSCF in PySCF: Ge 2p was, on average over 4 shifts, 0.04 eV (1%) too large. Each value is one atom's, in one small model, and atoms of one bonding differ by a few tenths of an eV in a glass. The core is frozen but for the hole."], "members": [{"member": "a dangling bond on Ge, backed by two Ge and one O, with Cl (built at H105), 0.1 Å into the amorphous HfO₂ from interface 2: Ge3, bonded to the added Cl, with bonds to two Ge, one Cl and one O", "HSE06": 0.37, "r²SCAN": 0.34, "PBEsol": 0.29}, {"member": "a dangling bond on Ge, backed by two Ge and one O, with F (built at H105), 0.2 Å into the amorphous HfO₂ from interface 2: Ge3, bonded to the added F, with bonds to two Ge, one F and one O", "HSE06": 0.62, "PBEsol": 0.52}, {"member": "a dangling bond on Ge, backed by two Ge and one O, with P in place of the Ge (built at H105 and Ge3), 0.3 Å into the Ge from interface 2: Ge11, bonded to the added P, with bonds to three Ge and one P", "note": "With the defect in charge 0, 11 bonds beyond the defect's own atoms have formed or broken, so the changes include a rearrangement of the stack.", "HSE06": 0.06, "r²SCAN": 0.05, "PBEsol": 0.04}]}, {"quantity": "the change that the defect makes in an atom's O 1s binding energy, in eV, with the defect in charge 0", "methods_and_checks": ["XPS binding energies by ΔSCF in VASP 6.6.1, with plane waves to 420 eV and PAW potentials, in the screened hybrid HSE06, the meta-GGA r²SCAN and the GGA PBEsol, each self-consistent. A binding energy is the total energy with one core electron taken from one atom, less the ground state's, with the atoms held. The valence electrons relax about the hole. The hole is spherical and has no spin, and the other core electrons are frozen, so there are no multiplets, spin–orbit splittings, satellites or widths. The structures were relaxed beforehand in our DFT code's HSE06. The runs have the one k-point (¼, ¼, ¼). The electron leaves the cell, and the hole's periodic images are removed by this study's own solution of Komsa and Pasquarello's model, with the layers' calculated optical permittivities. That leaves a lone hole at its nearest interface, with the thick layer on each side going on for ever, and with any layer of under 8.5 Å between them as it is. No layer has free carriers. The defect has the lowest form that a search found near its site, from starts that were built by rule or proposed by learned potentials. It's named as it was built, and its bonds show what it became. Only a few of the added and near atoms have a hole. Most near ones were picked for a bond to an added atom or for the largest change of their potential in our DFT code, so they aren't typical. Each charge has the spin that a search for lower electronic states found in our DFT code, and keeps it with the hole. Of the charges that stayed at the defect, those given are up to three that HSE06 has lowest as the Fermi level crosses the gap of Ge, with the one at its top, and the neutral one of a bare O vacancy. None under −4 was tried, and those over +4 only for some impurities and added protons. The defect's own images are removed by that model too, with static permittivities, and its cell is lined up with the clean stack at the far atoms. Each binding energy is calculated as a difference from the same line in a gas, and put on an absolute scale by the measured O 1s at 539.9 eV in H₂O (as given in Huang, J. Chem. Theory Comput., 20, 7990, 2024). A shift uses no measured value. The valence edge of Ge is its bulk's, at the layer's middle in the clean stack, in each functional's own bands, and a crystal's includes spin–orbit coupling. Its distance from this cell's last filled level is our DFT code's, with r²SCAN's for PBEsol. A measurement from the Fermi level is higher by that level's height over the edge. Against measurements, this study's HSE06 values (r²SCAN's at metals) were off on average by 0.32 eV (28.4%) in 55 shifts of atoms at interfaces or defects (with the right sign in 50 of the 51 of 0.3 eV or more), 0.33 eV (12.1%) in 16 shifts between layers (with the right sign in 16 of the 16 of 0.3 eV or more) and 0.42 eV (42% of a typical shift of 1 eV) in 38 lines counted from another element's or from a metal's Fermi level. Our marks are 25% with nine right signs in ten for each of the first two groups, and 0.5 eV for the third. By those, the first misses. Without GeO₂'s values, whose miss led us to change Ge's PAW file, the first group was 0.29 eV (26.6%) off, and the first misses. 49 more measured values have no calculated one. A measured peak's assignment to a bonding is itself often inferred, and some were measured on another shell, as Ga's and Ge's 3d. Of the shifts in the first two groups, O's 12 were 0.50 eV (32.1%) off. As a test of the frozen core, HSE06's shifts between gas molecules were set against all-electron ΔSCF in PySCF: O 1s was, on average over 15 shifts, 0.02 eV (1%) off. Each value is one atom's, in one small model, and atoms of one bonding differ by a few tenths of an eV in a glass. The core is frozen but for the hole."], "members": [{"member": "a dangling bond on Ge, backed by two Ge and one O, with Cl (built at H105), 0.1 Å into the amorphous HfO₂ from interface 2: O168, 3.6 Å from the defect's centre, with bonds to two Hf", "HSE06": -0.42, "r²SCAN": -0.41, "PBEsol": -0.37}, {"member": "a dangling bond on Ge, backed by two Ge and one O, with F (built at H105), 0.2 Å into the amorphous HfO₂ from interface 2: O168, 3.3 Å from the defect's centre, with bonds to two Hf", "HSE06": -0.21, "r²SCAN": -0.2, "PBEsol": -0.2}, {"member": "a dangling bond on Ge, backed by two Ge and one O, with P in place of the Ge (built at H105 and Ge3), 0.3 Å into the Ge from interface 2: O100, bonded to the added P, with bonds to one Ge, one Hf and one P", "note": "With the defect in charge 0, 11 bonds beyond the defect's own atoms have formed or broken, so the changes include a rearrangement of the stack."}]}]}